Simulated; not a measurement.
{"formula": "Cr4InAlC2", "space_group": "P-6m2", "property": "plasma frequency and Fermi velocity", "method": {"name": "r²SCAN", "program": "The DFT code and BoltzTraP2 26.3.1", "known_error": "In our tests on 28 metals, its plasma frequencies missed the measured ones by 13% in the median and were mostly too high, most of all in the magnets Fe and FeSn, at 1.7 and 2.6 times the measured."}, "notes": ["BoltzTraP2 interpolated the bands from 364 irreducible k-points. The sums over the Fermi surface are at 300 K, without spin–orbit coupling. The plasma frequency is Drude's, unscreened. All electrons are taken to have one mean free path λ, which isn't calculated. Correlations that make electrons heavier are left out.", "These are the figures of the magnetic order that is given, and can change much with that order.", "The remaining notes are on the crystal's structure and ground state.", "r²SCAN puts the magnetic metals Cr, Fe and Co too low in energy beside many of their compounds, so one that has been made can seem unstable, most of all where that element is among its competing phases.", "r²SCAN can give a metal moments that are too large, or that the real one lacks, and can choose the wrong order."], "structure": {"cell": {"a": 3.004, "c": 12.96}, "sites": [["Cr", "2g", 0, 0, 0.3365], ["Cr", "2h", "1/3", "2/3", 0.1793], ["In", "1a", 0, 0, 0], ["Al", "1d", "1/3", "2/3", 0.5], ["C", "2i", "2/3", "1/3", 0.2571]], "relaxed_in": "r²SCAN", "starting_structure": "a calculated one from the Open Quantum Materials Database"}, "values": {"plasma_frequency_eV": 2.25, "rms_fermi_velocity_1e5_m_per_s": 2.37, "resistivity_times_mean_free_path_1e-16_ohm_m2": 26.7, "lowest_plasma_frequency_eV": 0.98, "highest_plasma_frequency_eV": 2.67, "resistivity_times_mean_free_path_along_best_axis_1e-16_ohm_m2": 19.4, "resistivity_times_mean_free_path_along_worst_axis_1e-16_ohm_m2": 112, "spin_polarisation_of_current_percent": 21}, "ground_state": {"method": "r²SCAN", "program": "dft", "energy_above_hull_meV_per_atom": 30, "magnetic_order": "ferrimagnetic"}, "notes_on_the_results": {"notes": ["The plasma frequency is 2.67 eV in the ab plane and 0.98 along c, with a root mean square of 2.25.", "The resistivity times λ is 19.4 × 10⁻¹⁶ Ω m² in the ab plane and 112 along c, with a harmonic mean of 26.7.", "The mean plasma frequency is 1.75 eV for the majority spin and 1.41 eV for the minority spin, which add in squares. In these sums the two spins have 0.29 and 0.15 states per eV and atom, with root-mean-square velocities of 2.27 and 2.57 × 10⁵ m/s. With one relaxation time, the current's spin polarisation is 21%, in favour of the majority spin."]}, "run_times": {"this_property": ["r²SCAN single point with band energies, 5 runs (8 atoms, 1,156 k-points, spin-polarised): from 14 s (bands at 81 k-points) to 26 s (bands at 320 k-points) on 16 vCPUs (AMD EPYC), summing to 91 s.", "BoltzTraP2, band interpolation and Boltzmann transport, 3 runs (8 atoms): from 5 s (11 bands, 81 irreducible k-points) to 7 s (11 bands, 364 irreducible k-points) on 4 vCPUs (Intel Xeon), summing to 18 s.", "Together these used 25 vCPU-minutes."]}}